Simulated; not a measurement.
{"subject": "A step of wet etching: the Si–N bond of Si(OH)₃–NHSiH₃, attacked in water by H₂O₂, keeping its O–O bond, with 3 further water molecules", "context": "The cluster is a free molecule that stands for one site of silicon nitride, with no lattice to hold it. The etchant is met in peroxide baths. Clusters and etchants are crossed systematically, so this needn't be a workable etch, and one step's rate isn't a film's etch rate.", "cluster_smiles": "O[Si:1](O)(O)[NH:2][SiH3]", "etchant_smiles": "[OH:3]O", "numbered_atoms": "1 is the centre, 2 leaves it, and 3 or an atom like it attacks. Protons on N, O, S and halogens are free to move, so the names are of the starting forms.", "total_charge": 0, "method": {"search": "A learned potential (OrbMol-v2), with a correction for the solvent that we fitted to DFT, searched at random for the complexes, intermediates and saddles, with protons passing directly or by way of the other molecules. It kept only paths on which the named etchant breaks the named bond, though a water may bind the centre too, and which leave the cluster's other bonds whole. So an attack by another of the molecules, on another bond or on a capping group may be faster. Most of that search ran on a quicker network that we taught to copy the potential, which then refined the lowest. All structures are closed shells, so no path by way of radicals, or of the solid's own electrons and holes, was searched.", "structures_and_vibrations": "B3LYP-D4 in PySCF, in a C-PCM continuum of water with SMD's radii (but at least 2 Å for metals), then converged the lowest candidates, followed each saddle downhill to both its ends by relaxations in short steps, and gave the vibrations, by differences of its forces. Its basis is def2-SVP on H to F, and def2-TZVP on heavier atoms without the main groups' f functions, with diffuse functions on N, chalcogens and halogens. Every structure, vibration and energy here is from DFT or beyond. ", "energies": "Final energies are single points by PySCF, in the def2-TZVPD basis with density fitting, in SMD's continuum of water at 25 °C, with SMD18's radii for Br and I and at least 2 Å for each metal. Elements past Kr have def2's scalar-relativistic core potentials, and there is no other relativity, no spin–orbit coupling and no counterpoise correction. The second continuum is C-PCM, with 1.2 times the van der Waals radii (1.32 Å for H, and at least 2.4 Å for metals) and no surface tensions. The values in a vacuum are on the same structures. There most ions with two or more negative charges don't bind their last electrons, which only the basis holds in. CCSD(T) is a composite estimate of its basis limit in a vacuum, with ωB97M-V's solvation energy added: Hartree–Fock in quadruple zeta, MP2's correlation extrapolated from triple and quadruple zeta (both by PySCF), and Psi4's DLPNO-CCSD(T) less its local MP2 in triple zeta, with its normal cut-offs, but for a tight one on pairs and looser ones on triples. The bases are jun-cc-pV(n+d)Z for H, B to F and Al to Cl, cc-pwCVnZ for the d block, and aug-cc-pwCVnZ less its highest diffuse shell for the heavier p block, with core potentials from Cu on. The d block's outer cores and the heavier p block's d shells are correlated, and other cores are frozen. On 14 small reactions of ours, the local approximation was 0.014 eV (0.6% of their mean size) from canonical CCSD(T) on average, and at most 0.04 eV (3%), and bound every complex a little too weakly.", "charges_and_bond_orders": "Charges, Wiberg's bond orders (both in intrinsic atomic orbitals) and frontier levels are ωB97M-V's in SMD. Atoms are numbered by their lines in that point's own structure, and angles are in degrees.", "free_energies": "A free energy adds to each method's energy the zero-point and thermal terms of a rigid rotor and harmonic oscillator, with Grimme's free-rotor entropy for soft modes, at 1 mol/L. Each state is the lowest arrangement that was found for it, with no symmetry number or entropy of conformers, so values are for one bond. Changes of conformer and of hydrogen bonds, the moves of protons away from an intermediate's centre or within the reactants' and products' complexes, and a metal's uptake of water are all taken to be fast.", "barriers_and_rates": "The barrier is the largest rise in free energy along the path, from the separate reactants, their complex, or any intermediate that is reached before that rise's top. B3LYP-D4, with estimated thermal terms, judges which minima off the path are so reached. But where such a minimum seemed deep enough to raise the barrier, and its way in lay within about 30 kJ/mol of that top, ωB97M-V at 25 °C settles it for all methods. Every method's barrier is along the path that is lowest by ωB97M-V, which needn't be its own lowest. Rates are Eyring's, with no tunnelling or recrossing. The continuum is that of pure water at 25 °C at every temperature, which is a rough stand-in for a hot or concentrated bath, and its own entropy is counted in the energy. Bringing molecules together costs a gas's entropy here, so a barrier from the separate reactants probably grows too fast with temperature, by roughly 15 kJ/mol in 100 K, and these rates give no reliable activation energy."}, "known_errors": "These calculations missed their check against measurements, in every method. On 31 measured rates of molecules in water, ωB97M-V's barriers are 13 kJ/mol (17%) off on average, which is over a hundredfold in rate. It orders 49 of 53 clearly different pairs of molecules' rates rightly, but its differences are about as far off as the measured ones are large. Against 19 etch rates of Si, Ge and their compounds, each taken as one site's barrier, it's 27 kJ/mol (30%) off, and orders only 16 of 21 clear pairs rightly, so it doesn't predict selectivities. Its 22 activation energies are 30 kJ/mol (51%) too low on average. No molecule tested an oxidation, fluoride's attack on Si, or any bond of Si or Ge but Si–O, and nothing tested HfO₂, ZrO₂, a low-k film or any III–V compound but AlN. For Si–N bonds, ωB97M-V's barriers are 38 kJ/mol (40%) too low on average against six etch rates of silicon nitride, and they wrongly make it faster than silica in dilute HF. In our own tests, three new searches in place of the one, with an earlier and less thorough way of following them up, moved 102 barriers by 4 kJ/mol (6%) on average, 13 of them by over 10, and by at most 26. Converging and vibrating the structures again in a triple-zeta basis on every atom moved 21 smaller cases' barriers by 1.2 kJ/mol (1.4%) on average, and by at most 4. The forces leave out the grid's response. Adding it, on a finer grid, moved 34 structures' free energies by 0.3 kJ/mol on average (0.4% of a typical barrier), and by at most 3.", "separate_reactants": {"about": "The zero of every level is the cluster alone at 1 mol/L, and the etchant together with its waters at 1 mol/L, each in the continuum.", "cluster": {"centre": "Si2", "centre's_charge": 1.91, "centre's_neighbours": [{"atoms": "Si2–N5", "group": "NH(Si), which leaves", "length_ang": 1.702, "bond_order": 0.78, "charge": -1.22, "hydrogen_bonds_accepted": 0}, {"atoms": "Si2–O1", "group": "OH", "length_ang": 1.643, "bond_order": 0.74, "charge": -0.91, "hydrogen_bonds_accepted": 0, "angle_from_the_leaving_atom": 114}, {"atoms": "Si2–O3", "group": "OH", "length_ang": 1.643, "bond_order": 0.74, "charge": -0.91, "hydrogen_bonds_accepted": 0, "angle_from_the_leaving_atom": 103}, {"atoms": "Si2–O4", "group": "OH", "length_ang": 1.643, "bond_order": 0.74, "charge": -0.91, "hydrogen_bonds_accepted": 0, "angle_from_the_leaving_atom": 115}], "highest_filled_eV": -9.897, "lowest_empty_eV": 0.642}, "etchant_with_its_waters": {"molecules": "H₂O₂ + 3 H₂O", "highest_filled_eV": -10.452}}, "mechanism": "associative: the centre takes a new group, and the bond breaks afterwards", "lowest_path_found": [{"point": "the reactants' complex", "molecules": "Si₂H₇NO₃ + H₂O₂ + 3 H₂O", "free_energy_at_25_C_kJ_per_mol": {"ωB97M-V": 18.1, "PBE0-D3(BJ)": 13.5, "r²SCAN-D4": 12.0, "LC-ωPBE-D3(BJ)": 20.4, "ωB97M-V in C-PCM": 16.7}, "energy_without_thermal_terms_by_ωB97M-V_kJ_per_mol": -43.4, "centre": "Si2", "centre's_charge": 1.89, "centre's_neighbours": [{"atoms": "Si2–N5", "group": "NH(Si), which leaves", "length_ang": 1.703, "bond_order": 0.79, "charge": -1.2, "hydrogen_bonds_accepted": 0}, {"atoms": "Si2–O1", "group": "OH", "length_ang": 1.651, "bond_order": 0.72, "charge": -0.9, "hydrogen_bonds_accepted": 1, "angle_from_the_leaving_atom": 113}, {"atoms": "Si2–O3", "group": "OH", "length_ang": 1.637, "bond_order": 0.76, "charge": -0.93, "hydrogen_bonds_accepted": 0, "angle_from_the_leaving_atom": 112}, {"atoms": "Si2–O4", "group": "OH", "length_ang": 1.647, "bond_order": 0.72, "charge": -0.91, "hydrogen_bonds_accepted": 1, "angle_from_the_leaving_atom": 108}]}, {"point": "saddle 1", "what": "Between the two ends of its descents, Si2–O7 forms and H19 moves from O7 to O9.", "unstable_mode_per_cm": "350i", "that_mode_mostly_changes": ["O7–H19", "O9–H19"], "free_energy_at_25_C_kJ_per_mol": {"ωB97M-V": 84.8, "PBE0-D3(BJ)": 81.1, "r²SCAN-D4": 69.7, "LC-ωPBE-D3(BJ)": 85.0, "ωB97M-V in C-PCM": 92.1}, "energy_without_thermal_terms_by_ωB97M-V_kJ_per_mol": 16.0, "note": "By ωB97M-V, with the thermal terms, it lies under a neighbouring minimum, and so is no barrier from that side.", "centre": "Si2", "centre's_charge": 1.83, "centre's_neighbours": [{"atoms": "Si2–N5", "group": "NH(Si), which leaves", "length_ang": 1.75, "bond_order": 0.7, "charge": -1.18, "hydrogen_bonds_accepted": 1}, {"atoms": "Si2–O1", "group": "OH", "length_ang": 1.711, "bond_order": 0.64, "charge": -0.95, "hydrogen_bonds_accepted": 0, "angle_from_the_leaving_atom": 94}, {"atoms": "Si2–O3", "group": "OH", "length_ang": 1.667, "bond_order": 0.72, "charge": -0.92, "hydrogen_bonds_accepted": 0, "angle_from_the_leaving_atom": 122}, {"atoms": "Si2–O4", "group": "OH", "length_ang": 1.69, "bond_order": 0.67, "charge": -0.88, "hydrogen_bonds_accepted": 1, "angle_from_the_leaving_atom": 120}, {"atoms": "Si2–O7", "group": "O(O)", "length_ang": 2.009, "bond_order": 0.34, "charge": -0.44, "hydrogen_bonds_accepted": 1, "angle_from_the_leaving_atom": 81}], "other_changing_bonds": [{"atoms": "O7–H19", "length_ang": 1.27, "bond_order": 0.36}, {"atoms": "O9–H19", "length_ang": 1.156, "bond_order": 0.47}]}, {"point": "intermediate 1", "what": "an adduct", "molecules": "Si₂H₈NO₅⁻ + H₃O⁺ + 2 H₂O", "free_energy_at_25_C_kJ_per_mol": {"ωB97M-V": 90.4, "PBE0-D3(BJ)": 84.2, "r²SCAN-D4": 73.3, "LC-ωPBE-D3(BJ)": 89.3, "ωB97M-V in C-PCM": 94.4}, "energy_without_thermal_terms_by_ωB97M-V_kJ_per_mol": 15.0, "centre": "Si2", "centre's_charge": 1.81, "centre's_neighbours": [{"atoms": "Si2–N5", "group": "NH(Si), which leaves", "length_ang": 1.782, "bond_order": 0.65, "charge": -1.15, "hydrogen_bonds_accepted": 1}, {"atoms": "Si2–O1", "group": "OH", "length_ang": 1.763, "bond_order": 0.54, "charge": -0.89, "hydrogen_bonds_accepted": 1, "angle_from_the_leaving_atom": 88}, {"atoms": "Si2–O3", "group": "OH", "length_ang": 1.68, "bond_order": 0.71, "charge": -0.92, "hydrogen_bonds_accepted": 0, "angle_from_the_leaving_atom": 124}, {"atoms": "Si2–O4", "group": "OH", "length_ang": 1.705, "bond_order": 0.65, "charge": -0.87, "hydrogen_bonds_accepted": 1, "angle_from_the_leaving_atom": 119}, {"atoms": "Si2–O7", "group": "O(O)", "length_ang": 1.809, "bond_order": 0.52, "charge": -0.58, "hydrogen_bonds_accepted": 0, "angle_from_the_leaving_atom": 86}]}, {"point": "saddle 2", "what": "Between the two ends of its descents, H19 moves from O9 to N5.", "unstable_mode_per_cm": "699i", "that_mode_mostly_changes": ["N5–H19", "O9–H19"], "free_energy_at_25_C_kJ_per_mol": {"ωB97M-V": 83.1, "PBE0-D3(BJ)": 75.7, "r²SCAN-D4": 64.3, "LC-ωPBE-D3(BJ)": 80.6, "ωB97M-V in C-PCM": 85.3}, "energy_without_thermal_terms_by_ωB97M-V_kJ_per_mol": 15.5, "note": "By ωB97M-V, with the thermal terms, it lies under a neighbouring minimum, and so is no barrier from that side.", "centre": "Si2", "centre's_charge": 1.82, "centre's_neighbours": [{"atoms": "Si2–N5", "group": "NH(Si), which leaves", "length_ang": 1.81, "bond_order": 0.6, "charge": -1.09, "hydrogen_bonds_accepted": 1}, {"atoms": "Si2–O1", "group": "OH", "length_ang": 1.755, "bond_order": 0.55, "charge": -0.89, "hydrogen_bonds_accepted": 1, "angle_from_the_leaving_atom": 87}, {"atoms": "Si2–O3", "group": "OH", "length_ang": 1.676, "bond_order": 0.72, "charge": -0.91, "hydrogen_bonds_accepted": 0, "angle_from_the_leaving_atom": 124}, {"atoms": "Si2–O4", "group": "OH", "length_ang": 1.697, "bond_order": 0.66, "charge": -0.88, "hydrogen_bonds_accepted": 1, "angle_from_the_leaving_atom": 118}, {"atoms": "Si2–O7", "group": "O(O)", "length_ang": 1.803, "bond_order": 0.52, "charge": -0.58, "hydrogen_bonds_accepted": 0, "angle_from_the_leaving_atom": 85}], "other_changing_bonds": [{"atoms": "N5–H19", "length_ang": 1.39, "bond_order": 0.34}, {"atoms": "O9–H19", "length_ang": 1.155, "bond_order": 0.49}]}, {"point": "intermediate 2", "what": "an adduct", "molecules": "Si₂H₉NO₅ + 3 H₂O", "free_energy_at_25_C_kJ_per_mol": {"ωB97M-V": 23.3, "PBE0-D3(BJ)": 25.6, "r²SCAN-D4": 15.9, "LC-ωPBE-D3(BJ)": 26.0, "ωB97M-V in C-PCM": 20.6}, "energy_without_thermal_terms_by_ωB97M-V_kJ_per_mol": -49.3, "centre": "Si2", "centre's_charge": 1.85, "centre's_neighbours": [{"atoms": "Si2–N5", "group": "NH₂(Si), which leaves", "length_ang": 1.986, "bond_order": 0.4, "charge": -0.94, "hydrogen_bonds_accepted": 0}, {"atoms": "Si2–O1", "group": "OH", "length_ang": 1.659, "bond_order": 0.72, "charge": -0.93, "hydrogen_bonds_accepted": 0, "angle_from_the_leaving_atom": 86}, {"atoms": "Si2–O3", "group": "OH", "length_ang": 1.669, "bond_order": 0.71, "charge": -0.92, "hydrogen_bonds_accepted": 0, "angle_from_the_leaving_atom": 87}, {"atoms": "Si2–O4", "group": "OH", "length_ang": 1.671, "bond_order": 0.69, "charge": -0.92, "hydrogen_bonds_accepted": 0, "angle_from_the_leaving_atom": 86}, {"atoms": "Si2–O8", "group": "O(O)", "length_ang": 1.791, "bond_order": 0.53, "charge": -0.54, "hydrogen_bonds_accepted": 1, "angle_from_the_leaving_atom": 174}]}, {"point": "saddle 3", "what": "Between the two ends of its descents, Si2–N5 breaks.", "unstable_mode_per_cm": "93i", "that_mode_mostly_changes": ["Si2–N5"], "free_energy_at_25_C_kJ_per_mol": {"ωB97M-V": 36.7, "PBE0-D3(BJ)": 40.6, "r²SCAN-D4": 30.3, "LC-ωPBE-D3(BJ)": 44.3, "ωB97M-V in C-PCM": 33.2}, "energy_without_thermal_terms_by_ωB97M-V_kJ_per_mol": -23.8, "centre": "Si2", "centre's_charge": 1.9, "centre's_neighbours": [{"atoms": "Si2–N5", "group": "NH₂(Si), which leaves", "length_ang": 2.603, "bond_order": 0.15, "charge": -0.99, "hydrogen_bonds_accepted": 0}, {"atoms": "Si2–O1", "group": "OH", "length_ang": 1.644, "bond_order": 0.73, "charge": -0.91, "hydrogen_bonds_accepted": 0, "angle_from_the_leaving_atom": 77}, {"atoms": "Si2–O3", "group": "OH", "length_ang": 1.631, "bond_order": 0.77, "charge": -0.92, "hydrogen_bonds_accepted": 0, "angle_from_the_leaving_atom": 80}, {"atoms": "Si2–O4", "group": "OH", "length_ang": 1.637, "bond_order": 0.76, "charge": -0.9, "hydrogen_bonds_accepted": 0, "angle_from_the_leaving_atom": 82}, {"atoms": "Si2–O8", "group": "O(O)", "length_ang": 1.716, "bond_order": 0.6, "charge": -0.55, "hydrogen_bonds_accepted": 1, "angle_from_the_leaving_atom": 173}]}, {"point": "the products' complex", "molecules": "SiH₄O₅ + SiH₅N + 3 H₂O", "free_energy_at_25_C_kJ_per_mol": {"ωB97M-V": 3.1, "PBE0-D3(BJ)": -1.9, "r²SCAN-D4": -10.5, "LC-ωPBE-D3(BJ)": 6.5, "ωB97M-V in C-PCM": -3.2}, "energy_without_thermal_terms_by_ωB97M-V_kJ_per_mol": -53.2, "centre": "Si2", "centre's_charge": 1.93, "centre's_neighbours": [{"atoms": "Si2–N5", "group": "NH₂(Si), which leaves", "length_ang": 3.781, "bond_order": 0, "charge": -0.99, "hydrogen_bonds_accepted": 1}, {"atoms": "Si2–O1", "group": "OH", "length_ang": 1.632, "bond_order": 0.76, "charge": -0.9, "hydrogen_bonds_accepted": 0}, {"atoms": "Si2–O3", "group": "OH", "length_ang": 1.623, "bond_order": 0.78, "charge": -0.93, "hydrogen_bonds_accepted": 0}, {"atoms": "Si2–O4", "group": "OH", "length_ang": 1.624, "bond_order": 0.77, "charge": -0.92, "hydrogen_bonds_accepted": 1}, {"atoms": "Si2–O8", "group": "O(O)", "length_ang": 1.677, "bond_order": 0.66, "charge": -0.58, "hydrogen_bonds_accepted": 0}], "imaginary_modes_counted_as_real_per_cm": ["7i"]}], "barrier": {"at_25_C_kJ_per_mol": {"ωB97M-V": 90.4, "PBE0-D3(BJ)": 84.2, "r²SCAN-D4": 73.3, "LC-ωPBE-D3(BJ)": 89.3, "ωB97M-V in C-PCM": 94.4}, "range_over_the_methods_kJ_per_mol": 21.1, "that_range_as_percent_of_ωB97M-V's_barrier": 23, "by_ωB97M-V_it_runs": "from the separate reactants to intermediate 1", "its_parts_by_ωB97M-V_kJ_per_mol": {"energy_in_a_vacuum": -36.0, "the_continuum": 51.1, "zero_point_energy": 14.7, "thermal_enthalpy": -6.6, "minus_T_times_entropy": 67.3}, "the_same_rise_by_the_structures'_B3LYP-D4_kJ_per_mol": 91.0}, "rates": [{"celsius": 25, "barrier_by_ωB97M-V_kJ_per_mol": 90.4, "log10_of_the_rate_per_second_with_1_mol_per_L_of_etchant": {"ωB97M-V": -3.0, "PBE0-D3(BJ)": -2.0, "r²SCAN-D4": -0.1, "LC-ωPBE-D3(BJ)": -2.8, "ωB97M-V in C-PCM": -3.8}, "log10_of_the_dilute_rate_constant_from_the_separate_reactants_by_ωB97M-V_L_per_mol_s": -3.0}, {"celsius": 80, "barrier_by_ωB97M-V_kJ_per_mol": 102.8, "log10_of_the_rate_per_second_with_1_mol_per_L_of_etchant": {"ωB97M-V": -2.3, "PBE0-D3(BJ)": -1.4, "r²SCAN-D4": 0.2, "LC-ωPBE-D3(BJ)": -2.2, "ωB97M-V in C-PCM": -2.9}}], "another_path": {"mechanism": "associative: the centre takes a new group, and the bond breaks afterwards", "points": ["the reactants' complex", {"point": "saddle 4", "what": "Between the two ends of its descents, Si2–O8 forms.", "unstable_mode_per_cm": "75i", "that_mode_mostly_changes": ["Si2–O8"], "free_energy_at_25_C_kJ_per_mol": {"ωB97M-V": 100.6, "PBE0-D3(BJ)": 93.2, "r²SCAN-D4": 80.9, "LC-ωPBE-D3(BJ)": 102.1, "ωB97M-V in C-PCM": 98.4}, "energy_without_thermal_terms_by_ωB97M-V_kJ_per_mol": 29.7, "centre": "Si2", "centre's_charge": 1.89, "centre's_neighbours": [{"atoms": "Si2–N5", "group": "NH₂(Si), which leaves", "length_ang": 1.853, "bond_order": 0.53, "charge": -0.94, "hydrogen_bonds_accepted": 0}, {"atoms": "Si2–O1", "group": "OH", "length_ang": 1.616, "bond_order": 0.81, "charge": -0.93, "hydrogen_bonds_accepted": 0, "angle_from_the_leaving_atom": 100}, {"atoms": "Si2–O3", "group": "OH", "length_ang": 1.617, "bond_order": 0.81, "charge": -0.94, "hydrogen_bonds_accepted": 0, "angle_from_the_leaving_atom": 100}, {"atoms": "Si2–O4", "group": "OH", "length_ang": 1.62, "bond_order": 0.79, "charge": -0.93, "hydrogen_bonds_accepted": 0, "angle_from_the_leaving_atom": 98}, {"atoms": "Si2–O8", "group": "O(O)", "length_ang": 2.878, "bond_order": 0.09, "charge": -0.57, "hydrogen_bonds_accepted": 2, "angle_from_the_leaving_atom": 173}]}, "intermediate 2", "saddle 3", "the products' complex"], "barrier_at_25_C_kJ_per_mol": {"ωB97M-V": 100.6, "PBE0-D3(BJ)": 93.2, "r²SCAN-D4": 80.9, "LC-ωPBE-D3(BJ)": 102.1, "ωB97M-V in C-PCM": 98.4}}, "net_reaction": {"about": "That bond's reaction with the neutral reagent, between separate molecules in the continuum with no explicit water, each at 1 mol/L but for water, which is pure. Against eight measured equilibria, ωB97M-V's net reactions are 28 kJ/mol (109%) too favourable for the four in which HF replaces a borate's OH, and 6 (47%) off on average for the rest.", "smiles": "OO + O[Si](O)(O)N[SiH3] >> N[SiH3] + OO[Si](O)(O)O", "free_energy_at_25_C_kJ_per_mol": {"ωB97M-V": -13.7, "PBE0-D3(BJ)": -10.0, "r²SCAN-D4": -18.6, "LC-ωPBE-D3(BJ)": -7.4, "CCSD(T)": -13.6, "ωB97M-V in C-PCM": -18.7}, "energy_without_thermal_terms_by_ωB97M-V_kJ_per_mol": -7.6}, "other_saddles_or_held_points": {"about": "These are the structures' own B3LYP-D4 energies, with no thermal terms, above the reactants' complex. None is on the paths above.", "list": [{"between": ["the reactants' complex", "an adduct"], "is_a_saddle": true, "energy_kJ_per_mol": 72.4, "changing_bonds_ang": ["Si–O 2.28", "O–H 1.03", "O–H 1.53"]}, {"between": ["intermediate 2", "an adduct"], "is_a_saddle": true, "energy_kJ_per_mol": 84.1, "changing_bonds_ang": ["O–H 1.05", "O–H 1.21", "O–H 1.46", "O–H 1.52", "O–H 1.03", "O–H 1.53", "O–H 1.20", "O–H 1.03"]}]}, "starts_in_the_search": 9089, "series": ["Si–NHSiH₃, with NH₂ or OH on the centre, in which what changes is the number of OH groups on the centre", "Si–NHSiH₃, with OH or F on the centre, in which what changes is the number of F groups on the centre", "Si(OH)–NHSiH₃, with OH or NHSiH₃ on the centre, in which what changes is the number of NHSiH₃ groups on the centre", "Si(OH)₃ bound to N, in which what changes is the group that leaves", "Si(OH)₃ bound to SiH₃ through a bridge, in which what changes is the bridge", "Si(OH)₃–NHSiH₃ with each etchant"], "structures_ang": {"the separate cluster": ["O 0.000 -0.064 -2.437", "Si -0.489 0.270 -0.905", "O 0.130 1.678 -0.326", "O -2.114 0.338 -1.137", "N 0.019 -0.865 0.258", "Si 0.918 -0.615 1.723", "H 0.947 -0.204 -2.588", "H -0.049 2.507 -0.793", "H -2.675 0.465 -0.358", "H -0.240 -1.836 0.075", "H 2.266 -0.049 1.460", "H 1.068 -1.937 2.377", "H 0.219 0.311 2.650"], "the reactants' complex": ["O -1.421 0.710 -0.036", "Si 0.191 0.995 -0.253", "O 0.275 1.911 -1.608", "O 1.001 -0.412 -0.524", "N 0.908 1.771 1.082", "Si 2.404 1.415 1.890", "O -1.499 0.478 -3.268", "O -2.635 0.145 -2.443", "O 0.572 -2.191 1.428", "O 0.094 -1.641 -2.871", "O -1.930 -1.071 1.967", "H -1.681 0.090 0.691", "H -0.314 1.605 -2.334", "H 0.904 -1.118 0.177", "H 0.402 2.576 1.457", "H 2.642 2.492 2.880", "H 2.360 0.109 2.599", "H 3.539 1.361 0.935", "H -0.951 -0.360 -3.247", "H -2.305 0.345 -1.529", "H 1.172 -1.994 2.164", "H -0.313 -1.886 1.734", "H 0.526 -1.280 -2.062", "H 0.808 -1.737 -3.520", "H -2.049 -0.663 2.840", "H -2.701 -1.649 1.851"], "saddle 1": ["O -0.224 1.273 -2.698", "Si 0.458 0.546 -1.308", "O 2.028 0.510 -1.864", "O 0.125 1.795 -0.218", "N -0.589 -0.855 -1.384", "Si -0.111 -2.508 -1.103", "O 1.105 -0.437 0.320", "O 2.409 -0.064 0.799", "O -0.327 -0.432 2.277", "O -2.494 -0.436 0.775", "O 0.277 2.111 2.478", "H 0.226 2.071 -3.008", "H 2.683 0.267 -1.190", "H -0.314 2.552 -0.633", "H -1.250 -0.776 -2.160", "H -0.998 -3.349 -1.950", "H 1.294 -2.788 -1.487", "H -0.306 -2.929 0.306", "H 0.365 -0.483 1.352", "H 2.256 0.796 1.235", "H -1.937 -0.579 -0.030", "H -0.199 0.524 2.559", "H -3.085 -1.203 0.816", "H -1.242 -0.471 1.861", "H 0.234 2.106 1.488", "H -0.385 2.758 2.766"], "intermediate 1": ["O -0.774 0.577 -1.480", "Si 0.833 0.185 -0.870", "O 1.499 0.373 -2.401", "O 0.896 1.543 0.159", "N 0.166 -1.349 -0.254", "Si -0.952 -2.281 -1.232", "O 2.391 -0.360 -0.130", "O 3.430 0.652 -0.229", "O -1.266 -0.544 1.874", "O -2.690 0.933 0.355", "O 0.490 1.077 2.810", "H -0.788 1.124 -2.277", "H 2.459 0.251 -2.420", "H 0.206 2.198 -0.020", "H 0.872 -1.945 0.187", "H -0.797 -3.700 -0.815", "H -2.356 -1.879 -0.982", "H -0.676 -2.194 -2.686", "H -0.704 -0.929 1.090", "H 3.009 1.422 0.202", "H -2.727 1.865 0.617", "H -0.608 0.064 2.377", "H -2.029 0.887 -0.396", "H -1.928 0.083 1.386", "H 1.245 0.649 3.244", "H 0.798 1.301 1.894"], "saddle 2": ["O -0.732 0.565 -1.501", "Si 0.858 0.268 -0.821", "O 1.577 0.382 -2.331", "O 0.843 1.656 0.155", "N 0.190 -1.269 -0.136", "Si -0.823 -2.287 -1.176", "O 2.382 -0.229 0.004", "O 3.426 0.771 -0.129", "O -1.247 -0.539 1.832", "O -2.713 0.984 0.282", "O 0.455 1.202 2.833", "H -0.742 1.095 -2.310", "H 2.540 0.285 -2.309", "H 0.130 2.278 -0.053", "H 0.919 -1.828 0.318", "H -0.638 -3.680 -0.697", "H -2.246 -1.917 -1.026", "H -0.420 -2.214 -2.598", "H -0.590 -0.899 0.953", "H 3.027 1.551 0.304", "H -2.061 0.871 -0.462", "H -0.649 0.083 2.355", "H -3.537 0.579 -0.030", "H -1.928 0.049 1.370", "H 1.233 0.809 3.258", "H 0.744 1.432 1.915"], "intermediate 2": ["O 1.081 0.134 -0.606", "Si -0.032 -1.080 -0.804", "O -0.412 -1.540 -2.363", "O -0.503 -2.020 0.495", "N 1.522 -2.310 -0.942", "Si 2.859 -2.060 0.244", "O -1.697 0.920 -1.591", "O -1.496 -0.078 -0.560", "O -0.019 2.657 -0.372", "O -1.072 3.144 2.062", "O -2.434 0.804 1.829", "H 0.746 1.046 -0.459", "H -1.190 -1.091 -2.727", "H -1.335 -1.767 0.921", "H 1.167 -3.272 -0.893", "H 2.291 -1.627 1.533", "H 3.786 -1.066 -0.326", "H 3.545 -3.363 0.406", "H -1.174 1.686 -1.238", "H -2.127 0.488 0.941", "H 0.373 3.443 -0.780", "H -0.344 2.928 0.528", "H -1.603 2.306 2.067", "H -0.432 3.045 2.783", "H -3.396 0.892 1.749", "H 1.895 -2.218 -1.895"], "saddle 3": ["O 1.215 -0.338 1.456", "Si -0.013 0.681 1.061", "O -1.240 0.099 0.158", "O -0.420 1.792 2.192", "N -1.133 -0.932 2.768", "Si -1.595 -2.429 1.981", "O 0.106 2.688 -0.664", "O 0.895 1.658 -0.020", "O 2.882 0.865 -1.760", "O 1.210 -0.313 -3.563", "O -0.899 0.897 -2.416", "H 2.012 -0.294 0.905", "H -0.268 2.192 -1.442", "H -1.050 1.538 2.881", "H -1.919 -0.477 3.239", "H -0.537 -2.837 1.031", "H -2.877 -2.201 1.278", "H -1.786 -3.540 2.953", "H -0.387 -1.033 3.462", "H 2.216 1.152 -1.092", "H 1.890 0.029 -2.928", "H 3.496 0.295 -1.274", "H -0.181 0.416 -2.912", "H 1.201 -1.274 -3.434", "H -1.615 1.068 -3.047", "H -1.202 0.297 -0.811"], "the products' complex": ["O 1.834 -0.625 1.548", "Si 0.966 0.139 0.396", "O -0.074 1.051 1.246", "O 0.284 -0.855 -0.691", "N -0.731 -3.222 0.048", "Si -0.244 -3.720 1.660", "O 2.528 2.165 0.098", "O 1.913 1.067 -0.631", "O -1.551 0.510 -2.299", "O 0.795 4.030 -0.679", "O -1.520 2.542 -0.494", "H 2.525 -1.248 1.280", "H -0.684 1.627 0.719", "H -0.096 -1.758 -0.399", "H -0.430 -3.855 -0.698", "H -0.852 -5.006 2.090", "H 1.230 -3.863 1.650", "H -0.661 -2.653 2.598", "H 1.922 2.923 -0.160", "H -0.082 3.580 -0.626", "H -1.136 0.725 -3.149", "H -1.636 1.881 -1.226", "H -0.892 -0.050 -1.828", "H 0.729 4.786 -0.076", "H -1.738 -3.080 -0.066", "H -2.398 2.909 -0.311"], "saddle 4": ["O 1.292 1.115 -1.629", "Si 0.181 0.045 -1.146", "O -1.277 0.608 -0.728", "O 0.726 -1.266 -0.367", "N -0.231 -0.760 -2.763", "Si -1.024 -2.422 -2.709", "O -0.914 1.700 1.593", "O 0.496 1.355 1.397", "O 1.576 3.193 -0.027", "O 0.829 -1.014 2.277", "O -1.548 -0.215 3.474", "H 1.476 1.939 -1.087", "H -1.325 1.063 0.168", "H 0.820 -1.279 0.626", "H 0.632 -0.823 -3.325", "H -2.021 -2.372 -1.627", "H 0.063 -3.383 -2.463", "H -1.645 -2.605 -4.035", "H -1.202 1.089 2.320", "H -0.828 -0.112 -3.300", "H 2.475 3.366 0.289", "H 1.159 2.559 0.654", "H 1.675 -1.140 2.733", "H 0.773 -0.021 2.026", "H -0.715 -0.690 3.254", "H -1.442 0.069 4.395"]}, "run_times": ["search by a learned potential (OrbMol-v2) plus a model of solvation (26 atoms): 989 s on 32 vCPUs (Intel Xeon).", "convergence of saddles, with the descents to their ends, by B3LYP-D4 in C-PCM water, in PySCF, 6 runs (26 atoms): 502 to 869 s each on 8 vCPUs (AMD EPYC).", "relaxation of the lowest candidates by B3LYP-D4 in C-PCM water, in PySCF, 5 runs (26 atoms): 34 to 567 s each on 8 vCPUs (AMD EPYC, Intel Xeon).", "vibrations by B3LYP-D4 in C-PCM water, in PySCF, 8 runs (26 atoms): 744 to 1,244 s each on 16 vCPUs (AMD EPYC, Intel Xeon).", "def2-TZVPD single points in PySCF, in four functionals in SMD water, and in ωB97M-V also in C-PCM and a vacuum, 15 runs (4 to 26 atoms): 22 to 1,265 s each on 4 vCPUs (AMD EPYC, Intel Xeon).", "search by a learned potential (OrbMol-v2) plus a model of solvation, 2 runs (13 atoms): 121 to 157 s each on 16 vCPUs (AMD EPYC).", "relaxation of the lowest candidates by B3LYP-D4 in C-PCM water, in PySCF, 5 runs (4 to 13 atoms): 19 to 172 s each on 4 vCPUs (AMD EPYC).", "vibrations by B3LYP-D4 in C-PCM water, in PySCF, 5 runs (4 to 13 atoms): 13 to 272 s each on 4 vCPUs (AMD EPYC, Intel Xeon).", "search by a learned potential (OrbMol-v2) plus a model of solvation, 3 runs (4 to 10 atoms): 22 to 228 s each on 4 vCPUs (AMD EPYC)."]}